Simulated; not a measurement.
{"formula": "TiAgB", "space_group": "P-3m1", "property": "orbital make-up of the electronic states", "method": {"name": "r²SCAN, with Löwdin's projections of the states", "program": "our DFT code", "known_error": "In our tests on 61 crystals, our DFT code and VASP agreed within 0.05 eV on a centre and 1 point on a share nine times in ten, but another choice of orbitals often changes a share by 10 to 60% of itself, and typically moves a centre by 0.1 eV, or by 0.3 for an early metal's d and 0.7 for a metal's p."}, "notes": ["Our DFT code projects the states on free atoms' orbitals, made orthogonal by Löwdin's method, and our own script averages over energy, so counts and shares are approximate.", "A shell's centre is the mean energy of the middle 80% of its filled states, over all its element's atoms, and its marks are the means around their 10% and 90% points. Its count includes its share of the bonds, so a formally empty shell has one too.", "Energies are from the Fermi level, and states are counted down to −12 eV, or −17 for Ti 3d and B 2p. A shell may have gaps between its marks, so its centre is a mean and needn't be a level. Weight in a distant band can pull a mark far out, and the centre too.", "Densities of states are of both spins, and are converged to about 5%, except beside narrow peaks and in dips. Those at the Fermi level are averaged over about 0.1 eV, so beside a steep edge they take in its tail.", "The rest of the states lies in shells that aren't named, such as most elements' outer s, or in no orbital, as between the atoms. Most metals' empty p shells aren't projected on, so their neighbours' counts and shares take in part of that weight."], "values": {"filled_shells": {"Ti 3d": {"electrons_per_atom": 2.9, "centre_eV": -2.08, "lower_mark_eV": -6.3, "upper_mark_eV": -0.3}, "Ag 4d": {"electrons_per_atom": 9.8, "centre_eV": -4.82, "lower_mark_eV": -5.9, "upper_mark_eV": -3.7}, "B 2p": {"electrons_per_atom": 2.6, "centre_eV": -5.04, "lower_mark_eV": -9.8, "upper_mark_eV": -2.2}}, "states_at_the_fermi_level_per_eV_per_atom": 0.44, "mean_states_per_eV_per_atom_in_ranges_from_the_fermi_level": {"−1.5 to 0 eV": 0.49, "−0.3 to 0 eV": 0.55, "0 to 0.3 eV": 0.43, "0 to 1.5 eV": 0.55}, "shares_at_the_fermi_level_percent": {"Ti 3d": 68, "Ag 4d": 5, "B 2p": 4, "the rest": 23}, "states_at_the_fermi_level_per_eV_per_atom_of_its_element": {"Ti 3d": 0.9, "Ag 4d": 0.062, "B 2p": 0.052}}, "structure": {"cell": {"a": 3.009, "c": 10.048}, "sites": [["Ti", "2c", 0, 0, 0.1546], ["Ag", "2d", "1/3", "2/3", 0.3831], ["B", "2d", "1/3", "2/3", 0.9989]], "relaxed_in": "r²SCAN", "starting_structure": "a calculated one from the Alexandria database"}, "ground_state": {"method": "r²SCAN", "program": "our DFT code", "energy_above_hull_meV_per_atom": 77, "magnetic_order": "none"}, "notes_on_the_results": {"notes": ["Within 1.5 eV of the Fermi level the density of states, per eV and atom and averaged over about 0.1 eV, is highest (0.75) at +1.45 eV. Within 1.5 eV of the Fermi level it is lowest (0.38) at +0.75 eV."]}, "run_times": {"this_property": ["Our DFT code, r²SCAN single point with density of states (6 atoms, 784 k-points, 4,375-point k-mesh for the density of states): 7 s on 16 vCPUs (AMD EPYC)."]}}